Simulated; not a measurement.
{"material": "amorphous SiO₂/largely crystalline HfO₂ with an oxide layer of 50% Dy and 50% La, at 3.6×10¹⁴ cations/cm²", "family": "thinner and thicker dipole layers between amorphous silica and largely crystalline hafnia", "design": {"dopant": "La", "codopant": "Dy", "share": 50, "cations": 4}, "added_cations_1e14_per_cm2": {"Dy": 1.81, "La": 1.81}, "method": "Learned potentials made this structure. NEP89 quenched the two films, and PET-MAD relaxed them, and then, with every mass set to 25 u, melted the middle of the stack at 5000 K, held it at 3200 K for 4.5 ps, cooled it to 1400 K in 9 ps and then to 100 K, and relaxed it. r²SCAN in our DFT code at 500 eV (PAW, Γ point, dipole correction) then relaxed it for up to 12 steps, towards 0.12 eV/Å. Atoms tagged 0 stayed where the potentials put them, and those tagged 2 moved as one body. The undoped stacks' and crystalline oxides' values were calculated beforehand in our DFT code, with the same PAW files. A threshold shift is the vacuum step of a blank, which is the same stack with a layer of HfO₂, less this stack's. The learned potential is poor for open 4f shells, so it melted Y in place of Dy, and only the DFT relaxation tells the two apart. There Dy is trivalent, with its 4f electrons held in the core, so their levels are left out of the gap. The blank's layer has as many cations as this one. What HSE06 adds to the blank is taken from a blank with eight. No cell was tested for whether bonds still join the silica to the hafnia.", "check_against_measurements": "At this dose the method failed its check. With La, Al and Y, mean shifts from the blank were 0.165 V off, where predicting no shift gives 0.166, though the three came out in the measured order. From the stack with no layer, which wasn't the check's zero, they were 0.05 V off. The measured values were interpolated or scaled from other doses, and the other elements and quantities are unchecked at this one. Measured with Dy alone, in other stacks: about −0.25 V from a 1 nm cap, of which an unknown share reached the interface (Van Elshocht et al., Journal of Vacuum Science and Technology B 27, 209, 2009). Measured with La alone, in other stacks: −55 mV for each 10¹⁴/cm² (Suarez-Segovia et al., IEEE Electron Device Letters), and −0.35 V from a cap of unknown dose (Sato et al., VLSI Symposium 2008).", "limits": "There is no silicon channel, gate metal or fixed charge, and the layer was put at the interface by hand. The potentials have no explicit long-range electrostatics. PET-MAD's energies favour large dipoles more than r²SCAN's do, so it probably exaggerates differences between layers. The slab's free faces can set its gap. The melt's height is fixed by an assumed volume for each oxide, which the added thickness mostly repeats.", "note": "This is one small glass. Its step scatters from glass to glass by 0.6 to 1.2 V, depending on the layer, so only the mean of many is a prediction. A state's shares are as our DFT code divides it among the atoms, and another division would give other shares.", "caution": "Some of these results are doubtful; see the notes after them.", "zero_of_the_shifts": "The blank only adds HfO₂ to HfO₂, which should shift nothing, yet its vacuum step lies 0.21 ± 0.05 V from that of the stack with no layer, for an unknown cause. So the zero of these shifts is unsure by about that much, and those from the blank were mostly more negative than the measured ones.", "threshold_shift_of_all_cells_V": {"mean": -0.312, "standard_error": 0.072, "cells": 128, "mean_from_the_stack_with_no_layer": -0.099}, "r2SCAN": {"vacuum_step_hafnia_less_silica_eV": -1.06, "slab_gap_eV": 4.389, "highest_filled_state_shares": {"O": 0.95, "Si": 0.0, "Hf": 0.05, "Dy": 0.0, "La": 0.0}, "lowest_empty_state_shares": {"O": 0.52, "Si": 0.03, "Hf": 0.36, "Dy": 0.01, "La": 0.08}, "threshold_shift_V": -0.895, "largest_force_left_eV_per_angstrom": 0.116, "dopants": {"Dy": {"effective_coordination_number": 5.91, "oxygen_bond_angstrom": 2.282, "share_of_its_oxygens_on_Si": 0.83, "share_of_its_oxygens_on_Hf": 0.33}, "La": {"effective_coordination_number": 5.19, "oxygen_bond_angstrom": 2.419, "share_of_its_oxygens_on_Si": 0.45, "share_of_its_oxygens_on_Hf": 0.64}}, "Si_O_Si_bridges": 39, "oxygens_on_one_Si": 18, "O_O_bonds": 0}, "structure_from_the_learned_potentials": {"cell_angstrom": [10.5, 10.5, 28.0], "elements": "O O O O O Si O Si O O O O Si O Si O Si O Si O O O O Si O Si Si Si O Si O O O Si O Si Si O Si Si O O Si O O Si O Si O O O O O O O Si Si O O O O Si O O O O O O Si O O Si O O O O Hf O Hf Hf Hf Hf O O O O O O O Hf O O O O O O Hf O Hf Hf O O O O O O Hf O O O O Hf O Hf O O O Hf O Hf O O O O Hf O O O O O Hf Hf Hf O O Hf Hf O O Hf O Hf Hf Hf Dy O La O O La O O O Dy", "tags": "1110100010101001100111111110100100011111110100100011001110100000010000101121112222212122212111212212111121221121212122222211221222121111121121121111111111", "positions_angstrom": [[4.677, 1.878, 10.399], [2.422, 7.472, 9.706], [5.209, 1.094, 12.883], [7.817, 4.798, 8.042], [5.731, 5.728, 19.068], [1.522, 1.25, 6.292], [5.402, 3.393, 7.785], [4.64, 0.647, 6.423], [4.333, 8.033, 16.224], [2.52, 8.545, 5.471], [4.274, 4.613, 9.852], [1.077, 5.396, 6.772], [5.429, 0.695, 9.532], [9.558, 6.74, 8.003], [8.636, 4.002, 6.886], [9.598, 0.992, 9.525], [2.299, 6.767, 11.141], [3.071, 0.876, 6.177], [10.462, 2.067, 8.645], [1.576, 7.73, 12.193], [1.522, 5.332, 10.908], [7.626, 6.736, 9.823], [2.778, 0.713, 12.152], [8.015, 2.7, 15.16], [8.004, 2.699, 10.851], [8.246, 9.171, 12.105], [4.268, 0.753, 11.584], [1.106, 8.886, 6.189], [8.457, 6.23, 12.439], [4.436, 5.568, 5.79], [0.708, 10.421, 5.729], [0.669, 2.987, 9.827], [4.964, 9.688, 5.789], [10.241, 6.297, 6.584], [1.336, 2.779, 5.686], [4.336, 9.564, 15.655], [4.62, 5.064, 11.371], [7.04, 0.729, 9.377], [0.324, 3.844, 13.931], [8.183, 1.201, 10.382], [3.776, 6.39, 11.691], [10.388, 3.769, 12.256], [2.011, 4.146, 6.318], [8.212, 0.233, 11.693], [1.316, 8.785, 7.815], [4.153, 4.334, 8.27], [4.363, 3.978, 12.532], [5.995, 3.208, 6.261], [0.04, 7.7, 5.806], [4.352, 5.691, 7.411], [6.91, 8.29, 11.723], [7.412, 2.939, 16.637], [7.597, 3.036, 6.155], [9.241, 5.176, 5.917], [2.613, 10.075, 9.618], [0.337, 4.282, 10.727], [7.303, 6.763, 11.41], [9.753, 3.099, 7.627], [6.221, 5.499, 11.586], [5.626, 4.54, 5.396], [3.855, 8.33, 7.71], [4.02, 8.399, 6.08], [4.667, 7.1, 5.344], [5.421, 1.825, 5.657], [1.115, 1.322, 7.836], [5.018, 10.067, 10.672], [2.792, 3.655, 7.671], [5.012, 0.698, 8.007], [2.661, 8.774, 8.733], [3.067, 4.83, 5.276], [8.278, 1.159, 14.815], [8.626, 5.834, 8.972], [0.43, 9.902, 13.597], [0.51, 0.147, 16.613], [2.215, 2.103, 22.722], [5.653, 3.212, 18.549], [3.816, 9.53, 18.682], [0.808, 5.341, 14.163], [7.465, 8.5, 22.295], [2.213, 5.914, 21.2], [0.464, 8.501, 22.298], [0.465, 3.25, 22.298], [7.465, 7.027, 20.907], [9.08, 5.75, 19.072], [0.464, 9.752, 20.713], [9.436, 8.44, 18.406], [0.465, 1.779, 20.908], [5.716, 7.355, 22.722], [0.465, 4.502, 20.715], [5.756, 6.839, 17.373], [9.212, 9.794, 22.669], [2.248, 0.351, 19.112], [2.247, 5.68, 19.072], [9.318, 3.225, 18.566], [9.214, 2.103, 22.721], [5.73, 9.818, 14.882], [3.965, 8.5, 22.299], [7.464, 1.778, 20.907], [9.195, 6.838, 17.22], [5.714, 5.914, 21.2], [7.299, 0.294, 17.105], [9.236, 3.644, 14.523], [5.649, 8.407, 18.636], [10.312, 7.594, 15.719], [2.214, 7.354, 22.724], [6.851, 3.277, 14.078], [5.714, 0.665, 21.197], [9.214, 7.353, 22.723], [5.694, 0.455, 19.101], [4.166, 5.554, 16.985], [3.962, 4.5, 20.716], [0.485, 9.929, 18.472], [7.464, 9.751, 20.712], [0.551, 4.21, 18.645], [3.962, 9.75, 20.714], [2.143, 8.518, 18.084], [2.212, 9.795, 22.672], [2.214, 0.665, 21.198], [0.465, 7.028, 20.908], [9.214, 0.665, 21.196], [5.714, 2.104, 22.722], [5.714, 4.546, 22.674], [4.338, 0.034, 16.996], [9.2, 0.319, 19.103], [7.464, 3.25, 22.298], [3.965, 1.778, 20.909], [2.261, 3.263, 18.185], [3.964, 7.027, 20.911], [7.462, 4.501, 20.714], [2.211, 4.545, 22.675], [5.77, 1.637, 17.351], [9.215, 5.914, 21.199], [7.583, 9.548, 18.634], [0.259, 5.448, 17.122], [4.682, 2.339, 15.791], [4.959, 2.683, 13.903], [3.846, 4.389, 18.608], [9.214, 4.543, 22.671], [1.139, 2.518, 14.355], [1.304, 0.511, 14.857], [5.715, 9.796, 22.671], [7.608, 9.803, 15.326], [7.63, 4.239, 18.548], [3.964, 3.25, 22.299], [10.298, 7.493, 13.492], [2.993, 9.94, 14.88], [1.007, 10.036, 11.249], [9.586, 8.541, 11.499], [8.372, 8.911, 13.719], [2.082, 6.755, 16.512], [7.485, 8.22, 16.714], [9.523, 5.014, 10.092], [7.459, 5.674, 17.029], [8.084, 4.07, 12.394]]}, "structure_after_r2SCAN": {"cell_angstrom": [10.5, 10.5, 28.0], "elements": "O O O O O Si O Si O O O O Si O Si O Si O Si O O O O Si O Si Si Si O Si O O O Si O Si Si O Si Si O O Si O O Si O Si O O O O O O O Si Si O O O O Si O O O O O O Si O O Si O O O O Hf O Hf Hf Hf Hf O O O O O O O Hf O O O O O O Hf O Hf Hf O O O O O O Hf O O O O Hf O Hf O O O Hf O Hf O O O O Hf O O O O O Hf Hf Hf O O Hf Hf O O Hf O Hf Hf Hf Dy O La O O La O O O Dy", "tags": "1110100010101001100111111110100100011111110100100011001110100000010000101121112222212122212111212212111121221121212122222211221222121111121121121111111111", "positions_angstrom": [[4.532, 1.995, 10.331], [2.408, 7.447, 9.638], [5.054, 1.315, 12.877], [7.817, 4.798, 8.042], [5.819, 6.043, 18.99], [1.522, 1.25, 6.292], [5.402, 3.393, 7.785], [4.64, 0.647, 6.423], [4.455, 8.309, 16.111], [2.52, 8.545, 5.471], [4.29, 4.684, 9.839], [1.077, 5.396, 6.772], [5.358, 0.798, 9.549], [9.558, 6.74, 8.003], [8.636, 4.002, 6.886], [9.556, 1.022, 9.518], [2.28, 6.806, 11.093], [3.071, 0.876, 6.177], [10.462, 2.067, 8.645], [1.509, 7.791, 12.083], [1.576, 5.335, 10.865], [7.63, 6.761, 9.799], [2.641, 0.87, 12.106], [8.117, 2.876, 15.111], [8.052, 2.822, 10.809], [8.184, 9.281, 12.061], [4.147, 0.925, 11.576], [1.106, 8.886, 6.189], [8.446, 6.36, 12.414], [4.436, 5.568, 5.79], [0.708, 10.421, 5.729], [0.671, 2.996, 9.816], [4.964, 9.688, 5.789], [10.241, 6.297, 6.584], [1.336, 2.779, 5.686], [4.438, 9.84, 15.556], [4.612, 5.186, 11.346], [6.968, 0.882, 9.405], [0.378, 4.02, 13.876], [8.147, 1.309, 10.38], [3.776, 6.522, 11.652], [10.414, 3.846, 12.226], [2.011, 4.146, 6.318], [8.134, 0.356, 11.698], [1.316, 8.785, 7.815], [4.153, 4.334, 8.27], [4.313, 4.146, 12.533], [5.995, 3.208, 6.261], [0.04, 7.7, 5.806], [4.352, 5.691, 7.411], [6.868, 8.384, 11.656], [7.502, 3.159, 16.568], [7.597, 3.036, 6.155], [9.241, 5.176, 5.917], [2.632, 10.074, 9.61], [0.368, 4.313, 10.697], [7.289, 6.86, 11.375], [9.753, 3.099, 7.627], [6.212, 5.599, 11.573], [5.626, 4.54, 5.396], [3.855, 8.33, 7.71], [4.02, 8.399, 6.08], [4.667, 7.1, 5.344], [5.421, 1.825, 5.657], [1.115, 1.322, 7.836], [4.969, 10.224, 10.744], [2.792, 3.655, 7.671], [5.012, 0.698, 8.007], [2.661, 8.774, 8.733], [3.067, 4.83, 5.276], [8.474, 1.35, 14.772], [8.626, 5.834, 8.972], [0.446, 9.993, 13.526], [0.632, 0.342, 16.483], [2.3, 2.43, 22.639], [5.74, 3.523, 18.474], [3.911, 9.85, 18.61], [0.832, 5.53, 14.051], [7.55, 8.827, 22.212], [2.298, 6.241, 21.117], [0.549, 8.828, 22.215], [0.55, 3.577, 22.214], [7.55, 7.354, 20.824], [9.158, 6.066, 18.994], [0.549, 10.079, 20.63], [9.548, 8.746, 18.305], [0.55, 2.106, 20.825], [5.801, 7.682, 22.638], [0.55, 4.829, 20.632], [5.845, 7.138, 17.298], [9.297, 10.121, 22.586], [2.337, 0.666, 19.021], [2.337, 5.99, 18.981], [9.4, 3.545, 18.492], [9.298, 2.43, 22.638], [5.84, 10.129, 14.795], [4.05, 8.827, 22.216], [7.548, 2.105, 20.824], [9.276, 7.116, 17.148], [5.799, 6.241, 21.116], [7.356, 0.549, 17.027], [9.297, 3.858, 14.48], [5.729, 8.715, 18.549], [10.359, 7.834, 15.623], [2.299, 7.681, 22.641], [6.93, 3.356, 14.007], [5.798, 0.992, 21.114], [9.299, 7.68, 22.64], [5.75, 0.776, 19.025], [4.248, 5.855, 16.91], [4.047, 4.827, 20.633], [0.588, 10.233, 18.385], [7.549, 10.078, 20.629], [0.645, 4.51, 18.576], [4.047, 10.077, 20.631], [2.246, 8.822, 18.014], [2.297, 10.122, 22.589], [2.299, 0.992, 21.115], [0.55, 7.355, 20.826], [9.299, 0.992, 21.113], [5.799, 2.431, 22.639], [5.799, 4.873, 22.591], [4.438, 0.306, 16.894], [9.292, 0.625, 19.006], [7.549, 3.577, 22.215], [4.05, 2.105, 20.826], [2.35, 3.561, 18.144], [4.049, 7.354, 20.828], [7.547, 4.828, 20.632], [2.296, 4.872, 22.592], [5.85, 1.924, 17.298], [9.3, 6.241, 21.116], [7.698, 9.841, 18.56], [0.36, 5.744, 17.056], [4.712, 2.663, 15.786], [4.991, 2.913, 13.9], [3.935, 4.687, 18.534], [9.299, 4.87, 22.588], [1.205, 2.71, 14.303], [1.362, 0.679, 14.698], [5.8, 10.123, 22.588], [7.705, 10.033, 15.271], [7.707, 4.54, 18.48], [4.049, 3.576, 22.216], [10.276, 7.619, 13.437], [3.086, 10.179, 14.778], [0.958, 10.095, 11.17], [9.515, 8.669, 11.421], [8.339, 9.021, 13.667], [2.183, 7.052, 16.468], [7.58, 8.488, 16.669], [9.543, 5.056, 10.096], [7.542, 5.943, 16.939], [8.145, 4.199, 12.355]]}, "notes_on_the_results": {"known_limit": "Where our DFT code holds a lanthanide's 4f shell in the core, it uses pslibrary's PAW files with an added f projector. That projector was set by agreement with VASP, so a repeat in VASP isn't wholly independent. "}, "run_times": ["melt and quench of 2 cells with the learned potential PET-MAD, 64 runs (154 atoms): 1,974 to 5,751 s each on 4 vCPUs (AMD EPYC, Intel Xeon).", "r²SCAN relaxation in our DFT code, 128 runs (154 atoms): 101 to 719 s each on 16 vCPUs (AMD EPYC, Intel Xeon).", "HSE06 single point in our DFT code, 4 runs (154 atoms): 476 to 935 s each on 16 vCPUs (AMD EPYC, Intel Xeon)."]}